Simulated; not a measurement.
{"defect": "Al in place of Si", "place": "1.5 Å into the amorphous Si₄O₅N₂ from interface 2, Si(001) under Si₄O₅N₂", "stack": "Si₄O₅N₂ on Si(001)", "series": ["an impurity on one Si site of amorphous Si₄O₅N₂ (at atom Si168) in a stack of Si₄O₅N₂ on Si(001), by its element"], "model": "The clean cell has 236 atoms and is 11.5 × 11.5 Å in the plane. It repeats 18 Å of Si and 11 Å of amorphous Si₄O₅N₂, with no vacuum. In the plane the Si has r²SCAN's lattice constant (a = 5.444 Å). The film is one small, fully bonded network of about 2.4 g/cm³, which stands in for the glass. The channel's atoms with one, two and three bonds to O or N number 4, 4 and 1 at interface 1, and 4, 5 and 3 at interface 2. The cell is one of 48 networks that were annealed by switching bonds under a model of springs, with six H atoms on chosen sorts of site. The learned potential PET-MAD relaxed the lowest, and r²SCAN chose among eight for a low energy, a clean gap, a small field in the channel and a usual density. The cell was aged until 47 anneals and pushes with PET-MAD proposed nothing that r²SCAN put 0.01 eV lower. r²SCAN then relaxed its atoms and its period. A real interface has many local structures, and this is only one.", "method": "Plane-wave PAW DFT in our DFT code, with waves that fade out about a cutoff of 510 eV and end at 561, the one k-point (¼, ¼, ¼) and 0.01 eV of Gaussian smearing. The meta-GGA r²SCAN and the screened hybrid HSE06 each relaxed all the atoms, at a fixed lattice. The learned potential PET-MAD, which knows no charge, relaxed 48 starts near this site and proposed 13 forms. Rough neutral single points, and then the relaxed states' orbitals, suggested which charges could be stable with the Fermi level between about -1.6 and 2.7 eV on HSE06's scale below. No charge past ±4 was tried, nor past ±2 in a cell that differs from the clean one only by an O atom or an added H. r²SCAN relaxed the likeliest forms, and some that were built by rule, with the charge 0 or −1. In each charge that it held, it also relaxed any new form among the lowest two that another learned potential found from those forms and 32 or more distortions. That search had two rounds, whose starts and forms are counted together, repeats included. The second had more and other distortions, and handed up to twice as many forms to r²SCAN. HSE06 relaxed the lowest of them and further starts, with the charge 0 or −1. Each charge's lowest state was then solved again, in every functional, with a free spin and a search for lower electronic states. A charge counts only if it stays at the defect. Its periodic images are removed by this study's own solution of Komsa and Pasquarello's model, with a Gaussian charge and a fitted dipole between layers of calculated permittivity, lined up at the far atoms. As a check, HSE06 relaxed each state again in a cell of twice the area, without that search. A layer's band edges are calculated apart, in the same functional on a k-mesh, and lined up by the potential at its inner atoms. They are the bulk material's, and lack a thin layer's confinement, though a monolayer's are those of the lone sheet. A crystal's have r²SCAN's shift from spin–orbit coupling, which nothing else has, and a glass's lie in the tails of its bands. No energy has vibrations or temperature.", "known_errors": "Against 10 measured levels of dangling bonds at Si and SiC under SiO₂, HSE06 was 0.58 eV off on average (28% of the gap). That failed our check, as it did no better between like cases than predicting no change. On Si its +1/0 levels were on average 0.31 eV too low (28%), and its 0/−1 levels 0.13 eV too high (12%). On SiC those of a C adatom over a second-layer C, which may not be the measured centre, were 2.01 eV too high (62%). Against 46 measured levels of main-group defects in bulk crystals, placed in the middle of such stacks' channels, HSE06 gave a value for 43, and was 0.13 eV off on average (7% of the gap). That missed our marks, but beat predicting no change between like cases. Against 24 measured levels of transition metals placed likewise, HSE06 was 0.18 eV off on average (13% of the gap). That passed our check. Against 9 measured levels in insulators, which are less surely assigned, HSE06 gave a value for 7, and was 0.54 eV off on average (8% of the insulator's calculated gap), mostly too low. That missed our marks, but beat predicting no change between like cases. Against 36 measured valence offsets at insulators, HSE06 was 0.73 eV off on average (36% of their size), mostly too low. That missed our marks, but beat predicting no change between like cases. HSE06's isotropic hyperfine couplings were a median of 22% from 9 measured ones. That missed our marks, but beat predicting no change between like cases. A 4×4 k-mesh moved r²SCAN's formation energies of seven defects by up to 0.03 eV (about 1%) in a stack on Si that is 12 Å wide, and a Si vacancy's by 0.18 eV (about 5%) in one of 11 Å. The search for forms had one round unless the method says two, and it can miss a lower one, above all in a glass. After one round, a harder search put some charge over 0.1 eV lower in r²SCAN in 18 of 70 random defects, by 0.55 eV on average (19% of those formation energies) and up to 1.3. After two, a third round did so in 8 of 50 others, by 0.47 eV on average (23% of those formation energies) and up to 1.0. A state with fewer than two unpaired electrons had our DFT code's light search for lower electronic states, and its standard one lowered none of 180 such states. In 139 defects, VASP's r²SCAN levels on the same structures differed by 0.02 eV on average (0.8% of the first layer's HSE06 gap).", "notes": ["None of the other charges that were tried gave HSE06 a deep level in that range. This cell can't show a shallow level.", "The defect may have further levels in its own layer's wider gap, since a charge whose orbital lies in the bands of Si can't be kept on it here."], "conventions": "Edges, levels and orbitals count from each functional's own valence edge of Si, where that layer comes nearest to the defect. A formation energy has the Fermi level there, and exchanges atoms with fcc Al and Si. A solid element has its r²SCAN structure, a dense k-mesh, and no spin unless it's Cr, Mn, Fe, Co or Ni. A hybrid's energy for a metal is a doubtful zero, as the program often warned there of an unstable state, and its search lowered Co and Ni by 0.1 to 0.3 eV an atom. Atoms keep their numbers in the clean stack. The near atoms' places count from the defect's centre, with z across the layers. Each is at its periodic image nearest that, so a bond may cross the cell's edge. An IAO charge is an atom's charge in our DFT code's intrinsic atomic orbitals.", "the_site_in_the_clean_stack_in_HSE06": {"atoms": [{"atom": "Si168", "bonds_angstrom": ["O 1.595", "O 1.607", "O 1.609", "N 1.722"], "bond_angles_degrees": [102.7, 105.7, 108.7, 110.3, 113.8, 115.6], "iao_charge": 1.76}]}, "band_edges_eV": {"HSE06": {"Si": {"valence": 0.0, "conduction": 1.13}, "amorphous Si₄O₅N₂": {"valence": -2.26, "conduction": 3.74}}, "HISS": {"Si": {"valence": 0.0, "conduction": 1.41}, "amorphous Si₄O₅N₂": {"valence": -2.59, "conduction": 4.27}}, "TASK": {"Si": {"valence": 0.0, "conduction": 1.0}, "amorphous Si₄O₅N₂": {"valence": -2.18, "conduction": 4.44}}, "r²SCAN": {"Si": {"valence": 0.0, "conduction": 0.76}, "amorphous Si₄O₅N₂": {"valence": -1.86, "conduction": 3.18}}, "G₀W₀ from HSE06, in the bulk crystal, on HSE06's scale, with no like correction to the defect's levels": {"known_error": "G₀W₀'s edges aren't shown to be better than the hybrids'. It has no vertex terms or vibrations, its gap of Si is 1.41 eV, or 26% over the 1.12 measured at room temperature, and a start from r²SCAN made seven crystals' gaps 6 to 15% narrower.", "Si": {"valence": -0.55, "conduction": 0.86}}}, "lowest held charges as the Fermi level rises through the gap of Si": {"HSE06": ["−1"], "HISS": ["−1"], "TASK": ["−1"], "r²SCAN": ["−1"]}, "charge_states": [{"charge": "−1", "formation_energy_eV": {"HSE06": 0.75, "HISS": 0.94, "r²SCAN": 0.35}, "in_HSE06": {"net_spin_moment_mu_B": 0, "atoms": [{"atom": "Al237", "bonds_angstrom": {"O201": 1.704, "O210": 1.709, "O225": 1.72, "N133": 1.846}, "bond_angles_degrees": [98.1, 104.4, 104.7, 108.9, 116.5, 124.6], "iao_charge": 1.31}], "new_bonds_angstrom": {"N133–Al237": 1.85, "O201–Al237": 1.7, "O210–Al237": 1.71, "O225–Al237": 1.72}, "largest_move_of_a_host_atom_angstrom": {"within 5 Å": 0.25, "beyond": 0.09}, "included_correction_for_periodic_images_eV": 0.11, "near_atoms_angstrom": {"Al237": [0.0, 0.0, 0.0], "O201": [-1.23, 0.08, 1.18], "O210": [-0.15, -0.82, -1.49], "O225": [1.14, -0.93, 0.89], "N133": [0.44, 1.76, -0.32], "Si159": [1.74, 1.99, -1.36], "Si1": [2.04, -0.61, 2.15], "Si172": [-0.64, 2.96, 0.1], "O228": [2.89, 0.91, -0.96], "Si152": [-0.67, -1.92, -2.47], "Si7": [-2.42, -0.25, 2.14], "N123": [-2.24, 2.63, -0.41], "O233": [-0.78, 3.22, 1.71], "O236": [-1.97, -2.68, -1.81], "N143": [1.27, 1.89, -3.04], "Si181": [3.79, -0.27, -0.33], "O235": [-1.54, 1.96, -2.93]}}, "change of HSE06's formation energy in a cell of twice the area, eV": -0.01, "higher_forms_without_the_electronic_search": {"r²SCAN": [{"eV_higher": 0.54, "net_spin_moment_mu_B": 0, "new_bonds_angstrom": {"Si1–O201": 1.63, "Si7–Al237": 2.59, "Si11–O201": 1.63, "N133–Al237": 1.88, "O210–Al237": 1.72, "O225–Al237": 1.74}, "broken_bonds_angstrom": {"Si1–Si11": 3.14, "Si7–O201": 3.86}}, {"eV_higher": 1.01, "net_spin_moment_mu_B": 0, "new_bonds_angstrom": {"Si1–Al237": 2.42, "Si13–O225": 1.63, "N133–Al237": 1.85, "O201–Al237": 1.72, "O210–Al237": 1.73}, "broken_bonds_angstrom": {"Si1–Si13": 3.15}}]}}], "charges_tried_and_not_held": {"HSE06": {"0": "a hole lay in the stack's own filled states, wholly or in part"}, "r²SCAN": {"0": "a hole lay in the stack's own filled states, wholly or in part"}}, "agreement_of_the_functionals": {"formation_energies_of_one_sign": "1 of 1"}, "run_times": ["r²SCAN relaxation in our DFT code, 9 runs (236 atoms): 60 to 662 s each on 16 vCPUs (AMD EPYC, AMD EPYC 9755, Intel Xeon).", "search of the defect's forms with the learned potential PET-MAD, 2 runs (236 atoms): 307 to 331 s each on 16 vCPUs (AMD EPYC).", "r²SCAN single point with a search for lower states in our DFT code, 2 runs (236 atoms): 93 to 123 s each on 16 vCPUs (AMD EPYC).", "r²SCAN rough single points on the proposed forms in our DFT code, 4 runs (236 atoms): 71 to 124 s each on 16 vCPUs (AMD EPYC, Intel Xeon).", "relaxations with a learned potential, and not DFT, 2 runs (236 atoms): 7 to 10 s each on one shared H100.", "HSE06 relaxation in our DFT code, 3 runs (236 atoms): 245 to 832 s each on 16 vCPUs (AMD EPYC, Intel Xeon 6975P-C).", "HSE06 single point with a search for lower states in our DFT code (236 atoms): 29 s on one H200.", "HSE06 single point with a search for lower states in our DFT code (236 atoms): 904 s on 32 vCPUs (Intel Xeon).", "HISS single point with a search for lower states in our DFT code (236 atoms): 606 s on 32 vCPUs (AMD EPYC).", "HISS single point with a search for lower states in our DFT code (236 atoms): 48 s on one H200.", "TASK single point with a search for lower states in our DFT code, 2 runs (236 atoms): 90 to 155 s each on 16 vCPUs (AMD EPYC).", "HSE06 relaxation in our DFT code (472 atoms): 36 s on one H200.", "HSE06 relaxation in our DFT code (472 atoms): 1,059 s on 32 vCPUs (Intel Xeon)."]}